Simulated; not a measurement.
{"title": "Diffusion of Al through Pd₂Si, by Pd vacancies", "series": ["Al in silicides, on a metal's site", "Guests in Pd₂Si, on the Pd site"], "method": "Plane-wave PAW DFT in our DFT code, in a neutral periodic cell of the ideal crystal, of fixed size, at 0 K, with no zero-point energy or spin–orbit coupling. The learned potential PET-OMat-S 1.0 proposed starting structures, and gives none of the values. r²SCAN relaxed them with quicker settings: a 2×2×2 k-mesh, a smearing of 0.2 eV, coarser grids, larger cores for a host's late metals, and plane waves that fade out around 390 eV. r²SCAN's energies are single points at those structures, on a 6×6×5 mesh (interpolated from a coarser one) with that cutoff at 390 eV and a search for lower electronic and magnetic states, and are extrapolated from a smearing of 0.1 eV to none. PBEsol, RPBE and optB86b-vdW gave single points on the coarse mesh, with spin only where r²SCAN has moments and with those structures stretched to each one's own lattice, and take r²SCAN's correction for the mesh.", "search": "The potential found 25 forms and tried 91 paths between them. r²SCAN then made 17 relaxations, screened the saddles that could matter by single points, and made 6 climbing-image elastic bands, from bent starts. No saddle's vibrations were calculated. The search allows one vacancy, within 5.1 Å of the guest, and at most one host atom on a wrong site, so it leaves out clusters of vacancies. This is diffusion through the perfect lattice, while in a real film grain boundaries are often much faster.", "definitions": "The migration barrier is the highest saddle of the lowest path found on which the guest can travel without end, over the defect's lowest form. The pair has to travel as a whole, so the vacancy must also get round the guest, or leave it and come back. A binding energy is positive where the two attract. The activation energies are the highest saddle over the lone guest on its site, with and without the cost of making the vacancy, and hold at low temperature while few guests are paired. But where a vacancy costs less than the binding energy, most guests on these sites are paired in equilibrium, so the one with equilibrium vacancies counts from the pair, and equals the migration barrier. Clusters aren't allowed for. A guest that prefers another sort of site has to pay that difference too. A removed host atom goes to a reservoir at either of two limits. Each is where the host meets that pure element (face-centred cubic Pd; diamond-cubic Si) or, if that comes first, where the other element's vacancies cost nothing. Each method has its own limits, which are named as in r²SCAN. These are outer bounds, which ignore antisites, the host's other compounds and any that the guest would form. A relaxation volume is by how much the defect would swell the crystal at a fixed shape (which the bulk modulus also assumes), and directions are on the conventional cell's three axes.", "known_errors": "Against measurements, the main method's activation energies with equilibrium vacancies, taken at a pure element's chemical potential or midway between the two and not at these records' narrower limits, were 51% off on average (2.25 eV, and at worst 101% too high, for Mo in MoSi₂) for 10 cases in TiC, ZrC, NbC, NiAl, MoSi₂, TiSi₂, CoSi₂ and TiN, and 9 were too high. That misses our mark for the values. The other functionals erred alike. The cell's size and the search's limits explain a part. The rest, which wasn't tested, is probably that real samples are off stoichiometry, and diffuse by clusters of defects or along boundaries. So diffusion in a real film may be many decades faster. The barrier wasn't checked apart from the other terms. In tests, a final mesh 1.6 times as dense moved 9 barriers by 0.01 eV on average (0.4% of their size, and 0.03 eV at most), and 21 vacancies' formation energies by 0.03 eV on average (1.4% of their size, and 0.13 eV at most). Cells of twice the size moved 14 barriers by 0.09 eV on average (3.0% of their size, and 0.39 eV at most), and 12 vacancies' formation energies by 0.07 eV on average (2.3% of their size, and 0.29 eV at most). VASP in our DFT code's place moved 7 barriers by 0.01 eV on average (0.3% of their size, and 0.02 eV at most), and 4 vacancies' formation energies by 0.01 eV on average (0.3% of their size, and 0.02 eV at most). The search can miss a lower path or form. Of 53 routes that a test searched again, twice as hard and with other potentials, 4 ended with a saddle or a resting form over 0.1 eV lower, and 2 with one that much higher, by up to 23% of the barrier. Binding energies are less sure in proportion. The denser mesh moved 7 of them by 0.03 eV on average (9% of their size, and 0.06 eV at most), and the larger cells moved 10 by 0.04 eV (10%, and 0.14 eV at most).", "host": {"name": "Pd₂Si", "structure": "Fe₂P type", "space_group": "P-62m (189)", "r²SCAN lattice constants, Å": [6.468, 6.468, 3.505], "r²SCAN bulk modulus, GPa": 194, "supercell": "108 sites, at least 11.2 Å from their images", "formation energy, eV per atom": {"r²SCAN": -0.69, "PBEsol": -0.76, "RPBE": -0.66, "optB86b-vdW": -0.67}, "r²SCAN mean Bader charges, e": {"Pd": -0.39, "Si": 0.78}, "r²SCAN chemical potentials, in eV from the pure elements'": {"Pd-rich": {"Pd": 0.0, "Si": -2.08}, "Si-rich": {"Pd": -1.04, "Si": 0.0}}}, "values": {"migration barrier, eV": {"r²SCAN": 1.04, "PBEsol": 1.26, "RPBE": 0.94, "optB86b-vdW": 1.16}, "vacancy's formation energy, eV": {"against pure Pd": {"r²SCAN": 1.58, "PBEsol": 1.71, "RPBE": 1.44, "optB86b-vdW": 1.64}, "Pd-rich": {"r²SCAN": 1.58, "PBEsol": 1.71, "RPBE": 1.44, "optB86b-vdW": 1.64}, "Si-rich": {"r²SCAN": 0.54, "PBEsol": 0.57, "RPBE": 0.45}}, "activation energy with equilibrium vacancies, eV": {"Pd-rich": {"r²SCAN": 2.52, "PBEsol": 2.84, "RPBE": 2.3, "optB86b-vdW": 2.63}, "Si-rich": {"r²SCAN": 1.48, "PBEsol": 1.69, "RPBE": 1.31, "optB86b-vdW": 1.62}}, "binding energy of the lowest pair, eV": {"r²SCAN": 0.1, "PBEsol": 0.14, "RPBE": 0.09, "optB86b-vdW": 0.17}, "activation energy at a fixed concentration of vacancies, eV": {"r²SCAN": 0.95, "PBEsol": 1.12, "RPBE": 0.85, "optB86b-vdW": 1.0}, "the path's highest hop that moves the guest": {"in which": "the guest moves 3.41 Å", "its top over the lowest pair, eV": {"r²SCAN": 0.37, "PBEsol": 0.5, "RPBE": 0.35, "optB86b-vdW": 0.47}}, "directions": "That barrier is for travel within the (0 0 1) plane or any equivalent. A vacancy that goes further than 5.1 Å from the guest wasn't tried, and might open more directions at that barrier.", "migration barrier in all three dimensions (an upper bound), eV": {"r²SCAN": 1.41, "PBEsol": 1.67, "RPBE": 1.33, "optB86b-vdW": 1.52}}, "rates": {"about": "Each is log₁₀ of a rate in s⁻¹, as ν exp(−E/kT) with that functional's energy. ν is 2.9 THz, the frequency in a sine-shaped well of the limiting hop's r²SCAN height, length and mass. That leaves out the entropy and the number of equivalent hops, which can add two or more decades, and an error of 0.1 eV is 0.75 decades at 400 °C.", "one pair's passages over the highest saddle": {"100 °C": {"r²SCAN": -1.6, "PBEsol": -4.6, "RPBE": -0.2, "optB86b-vdW": -3.3}, "400 °C": {"r²SCAN": 4.6, "PBEsol": 3.0, "RPBE": 5.4, "optB86b-vdW": 3.7}, "800 °C": {"r²SCAN": 7.6, "PBEsol": 6.5, "RPBE": 8.0, "optB86b-vdW": 7.0}}}, "the lowest form, in r²SCAN": {"form": "The guest is on a site of Pd, 0.16 Å from its centre. Empty site: Pd (3.4 Å from the guest).", "guest's nearest atoms' distances, Å": {"Pd": [2.62, 2.62, 2.68, 2.68, 2.75, 2.76, 3.14], "Si": [2.72, 2.75, 2.75, 2.89, 2.89]}, "guest's Bader charge, e": 1.94, "guest's Bader volume, Å³": 6.5, "guest's moment, μB": 0.0, "relaxation volume, Å³": -0.3, "atoms around the guest (x y z from it, Å)": "Pd 2.13 -0.12 1.51; Pd 2.14 -0.12 -1.51; Pd -1.63 1.30 -1.69; Pd -1.63 1.30 1.69; Si -2.71 -0.11 0.00; Si 0.72 1.80 -1.96; Si 0.72 1.80 1.96; Pd -1.58 -1.58 -1.60; Pd -1.58 -1.58 1.61; Si 0.77 -2.11 1.82; Si 0.77 -2.11 -1.82; Pd -0.35 3.12 0.00; Pd 0.07 -0.18 -3.47; Pd 0.07 -0.18 3.47"}, "the highest saddle, in r²SCAN": {"on a hop in which": "an atom of Pd moves 2.43 Å", "guest's nearest atoms' distances, Å": {"Pd": [2.43, 2.59, 2.7, 2.7, 2.72, 2.72, 3.12], "Si": [2.65, 2.7, 2.79, 2.85]}, "guest's Bader charge, e": 1.98, "guest's Bader volume, Å³": 6.1, "guest's moment, μB": 0.0, "relaxation volume, Å³": 2.4, "atoms around the guest (x y z from it, Å)": "Pd 1.85 -1.11 1.11; Pd -1.56 1.36 -1.56; Si -2.64 -0.12 0.12; Si 0.84 1.85 -1.78; Pd -1.58 1.35 1.73; Pd -1.57 -1.52 -1.59; Pd -1.36 -1.52 1.79; Pd 2.23 -0.17 -1.55; Si 0.77 -2.04 -1.73; Si 0.80 1.89 1.99; Pd 2.48 1.86 0.29; Pd -0.31 3.22 0.10; Pd 0.10 -0.09 -3.39"}, "path": {"about": "Energies here are r²SCAN's with the quicker settings, over form A, which is the lowest with the final ones. These hops can be repeated without end, and each round advances the guest by 3.23 Å along [1 1 0] on average.", "forms": {"A": {"energy, eV": 0.0, "form": "The guest is on a site of Pd, 0.16 Å from its centre. Empty site: Pd (3.4 Å from the guest)."}, "B": {"energy, eV": 0.42, "form": "The guest is on a site of Pd, 0.06 Å from its centre. Empty site: Pd (2.8 Å from the guest)."}, "C": {"energy, eV": 0.15, "form": "The guest is on a site of Pd, 0.02 Å from its centre. Empty site: Pd (3.5 Å from the guest)."}}, "hops": [{"from": "A", "to": "B", "in which": "an atom of Pd moves 2.43 Å", "top, eV": 1.09}, {"from": "B", "to": "A", "in which": "an atom of Pd moves 2.43 Å", "top, eV": 1.09}, {"from": "A", "to": "C", "in which": "an atom of Pd moves 3.18 Å", "top, eV": 0.6}, {"from": "C", "to": "A", "in which": "the guest moves 3.41 Å", "top, eV": 0.38}]}, "run_times": ["r²SCAN relaxation of the perfect supercell, in our DFT code (108 atoms): 83 s on 16 vCPUs (AMD EPYC).", "r²SCAN single points at the full cutoff, on the fine mesh with a search for lower electronic states, and on the coarse mesh, in our DFT code, 8 runs (107 to 108 atoms): 28 to 36 s each on one H100.", "single points in PBEsol, RPBE, optB86b-vdW, in our DFT code, 4 runs (107 to 108 atoms): 11 to 37 s each on one H100.", "relaxations of a reference crystal or molecule in each functional, in our DFT code, 8 runs (1 to 9 atoms): 5 to 43 s each on 8 vCPUs (AMD EPYC, Intel Xeon).", "a search for forms and paths with the learned potential PET-OMat-S 1.0, which only proposes structures (107 atoms): 795 s on 8 vCPUs (Intel Xeon).", "a stretch of the search for the lowest path, which is many r²SCAN relaxations and elastic bands, in our DFT code (107 atoms): 194 s on one H100.", "a search for single sites' forms with the learned potential PET-OMat-S 1.0, which only proposes structures, 2 runs (107 to 108 atoms): 152 to 696 s each on 4 vCPUs (AMD EPYC, Intel Xeon).", "r²SCAN relaxations of one site, in our DFT code, 2 runs (107 to 108 atoms): 220 to 579 s each on 8 vCPUs (AMD EPYC 9755, Intel Xeon)."]}